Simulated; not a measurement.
{"formula": "ZrAu8", "space_group": "I4/mmm", "property": "electric field gradients and quadrupole couplings", "method": {"name": "r²SCAN", "program": "dft", "known_error": "These runs use's own PAW data, which differ from the ground state's."}, "notes": ["The gradients are for atoms at rest. Vzz is the tensor's principal value of largest size. A coupling is the size of eQVzz/h, for the isotope's tabulated quadrupole moment Q (Stone, IAEA, INDC(NDS)-0833, 2021). A site's number counts its element's sites in the structure's order.", "Spin–orbit coupling is left out, which can move the gradients at and beside Au. In our tests it moved some heavy elements' by next to nothing, and Bi's in Bi₂Se₃ by over half."], "caution": "Some of these results are doubtful; see the notes after them.", "structure": {"cell": {"a": 8.905, "c": 4.09}, "sites": [["Zr", "2a", 0, 0, 0], ["Au", "8h", 0.3362, 0.3362, 0], ["Au", "8i", 0.3309, 0, 0]], "relaxed_in": "r²SCAN", "starting_structure": "a calculated one from the Alexandria database"}, "values": {"sites": {"Zr": {"Vzz_1e21_V_per_m2": -3.63, "asymmetry": 0.0, "isotope": "91Zr", "quadrupole_coupling_size_MHz": 15.5, "highest_NQR_line_MHz": 4.64}, "Au1": {"Vzz_1e21_V_per_m2": 7.9, "asymmetry": 0.85, "Vzz_axis": "along c", "isotope": "197Au", "quadrupole_coupling_size_MHz": 105, "highest_NQR_line_MHz": 58.2}, "Au2": {"Vzz_1e21_V_per_m2": 7.01, "asymmetry": 0.15, "Vzz_axis": "at right angles to c (along its bonds to Au and Zr)", "isotope": "197Au", "quadrupole_coupling_size_MHz": 92.7, "highest_NQR_line_MHz": 46.5}}}, "ground_state": {"method": "r²SCAN", "program": "dft", "energy_above_hull_meV_per_atom": 75, "magnetic_order": "none"}, "notes_on_the_results": {"notes": ["By Löwdin's projections in the DFT code, Au1's d orbitals hold 9.68 electrons, and dxy + dx²−y² − (dxz + dyz)/2 − dz² is +0.03, with z along the axis of Vzz; Au2's d orbitals hold 9.74 electrons, and dxy + dx²−y² − (dxz + dyz)/2 − dz² is +0.05, with z along the axis of Vzz. These counts move charge from anions to cations, so they compare only between sites with like neighbours, and to about 0.03 electron. A positive imbalance makes Vzz more positive, but uneven p orbitals, which aren't counted, often outweigh it.", "The gradient at Au1 and Au2 is less sure than the known error says. Those of linear gold(I) were 11 to 38% too small, and those of square-planar gold(III) up to 1.9 mm/s off, most of all where the measured one is near zero.", "At Zr, a coarser mesh of k-points may change the gradient by up to a quarter, or by 0.04 × 10²¹ V/m² where it is small.", "Where the asymmetry is near 1, Vzz's sign and axis say little."]}, "run_times": {"this_property": ["r²SCAN single point with electric field gradients (9 atoms, 2,560 k-points): 85 s on 4 vCPUs (Intel Xeon).", "r²SCAN single point with electric field gradients on a coarser k-mesh as a check (9 atoms, 1,296 k-points): 35 s on 4 vCPUs (Intel Xeon).", "r²SCAN single point (9 atoms, 648 k-points): 24 s on 4 vCPUs (AMD EPYC).", "Together these used 9.6 vCPU-minutes."]}}